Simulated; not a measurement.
{"property": "binding energies and charge levels of a defect pair", "host": "germanium", "formula": "Ge", "space_group": "Fd-3m", "defect": "S on a site of Ge next to an interstitial F", "symbol": "S_Ge–F_i", "method": "The defects' values and the gaps are calculated by DFT, and not measured. The main ones are the hybrid HSE06's, with r²SCAN's beside them where those were obtained. The program is the DFT code, a plane-wave PAW code, at 420 eV, with one mean-value k-point in each supercell. In every functional the cell is held at r²SCAN's lattice, and the host's sites and the distances between them are r²SCAN's. At each charge r²SCAN relaxed many starts in the small cell (sites, bonds made or broken, spins and random moves), and the best of those in the main cell. HSE06 then relaxed the best few at the charges that might be stable, with further starts where a carrier might settle on one atom. In the main cell the lowest states' energies add r²SCAN's change from that k-point to a 2×2×2 mesh. Charged cells have Kumagai and Oba's correction (Phys. Rev. B 89, 195205), by our own code, with the static permittivity. Band edges are the perfect crystal's in the same functional, a hybrid's from a coarse mesh plus r²SCAN's change to a fine one, and they aren't shifted to the measured gap. As a check of the size, r²SCAN's lowest structures were relaxed again in the large cell. There is no spin–orbit coupling, dispersion term or vibrational energy. Each run's spin is collinear and fixed. Open shells with no net spin were tried only on dangling bonds in a covalent crystal, or where some moments had turned over by themselves. Holes on separate anions were mostly tried only with parallel spins, so their net spin is undecided.", "known_error": "Against 60 measured levels of pairs, most of them in Si and none a deep one in an oxide, this method's HSE06 missed by 0.09 eV on average and by at most 0.42, so close levels or spins may be in the wrong order, and 14 of the 60 came out metastable or at or beyond a band's edge. Against 18 measured binding energies HSE06 missed by 0.21 eV on average and by at most 0.74, nearly always binding too strongly. Other functionals' values weren't checked against measurements. Levels in wide-gap oxides and nitrides are probably less sure, since they move with the share of exact exchange. The large cell moved about 95% of r²SCAN's levels and bindings by 0.09 eV or less, though it tends to move a layered host's further. Searching 61 defects again, with three times the random moves, found a lower state in HSE06 for 5 of them, by 0.2 to 0.5 eV, and at 7 of 183 stable charges.", "definitions": "The two parts are nearest neighbours of their kinds of site, and an interstitial lies beside its partner or on an atom beside it. A binding energy is the separate parts' energy less the pair's, so it's positive where they attract. At a fixed charge the parts share it in the cheapest way that their counted states allow, which may leave a hole (h⁺) or an electron (e⁻) to the crystal. At a given Fermi level each has its own stable charge, and electrons come and go at that level. A neutral defect is the lowest of its neutral state and its charged ones with their carriers given to the crystal, at the band's edge or self-trapped. Each charge has the lowest sites, shape and spin that were found for it, so a level may join states on unlike sites. Levels are thermodynamic. Stable charges, structures and unlabelled values are HSE06's. A level at or just beyond an edge is of a localised state, and may lie inside the real gap, above all where HSE06's is too narrow. Another functional's values are for the same charges, from its own valence band, and may lie outside its own gap. They're left out where no such state was obtained in it, or its lowest isn't counted. A state isn't counted if a carrier has over 30% of its weight spread on the far half of the atoms, so shallow, hydrogen-like levels are missing, and such a donor or acceptor shows as charged across the gap. Nor is one in which the host breaks down at an extreme charge, by joining its anions with more holes than the parts bring or by further atoms leaving their sites, though most that have a milder charge's shape do count, as do most pairs with v_O at +2. Such states weren't searched in full. A state's energy is its cell's less the perfect cell's, with its electrons exchanged at the valence band's top and no reservoir for its atoms. Its nearest atoms are in Å from its middle. An atom's moment is the spin in its share of the cell, which can be a neighbour's dangling bond's. A small v is a vacancy.", "notes_with_values_in_HSE06_unless_they_name_another_method": ["Some of these results are doubtful; see the notes after them."], "band_gap_eV": {"HSE06": 0.75, "r2SCAN": 0.35}, "binding_energies": {"at_fixed_charge": [{"reaction": "S_Ge(+2) + F_i(-1) → S_Ge–F_i(+1)", "binding_eV": {"HSE06": 1.18, "r2SCAN": 1.13, "r2SCAN_in_the_large_cell": 1.13}}, {"reaction": "S_Ge(0) + F_i(-1) → S_Ge–F_i(-1)", "binding_eV": {"HSE06": 0.45, "r2SCAN": 0.36, "r2SCAN_in_the_large_cell": 0.51}}], "by_fermi_level_in_HSE06": [{"fermi_level": "the valence band's top", "reaction": "S_Ge(+2) + F_i(+1) + 2 e⁻ → S_Ge–F_i(+1)", "binding_eV": {"HSE06": 0.94}}, {"fermi_level": "mid-gap", "reaction": "S_Ge(+1) + F_i(-1) → S_Ge–F_i(+1) + e⁻", "binding_eV": {"HSE06": 1.1}}, {"fermi_level": "the conduction band's bottom", "reaction": "S_Ge(0) + F_i(-1) → S_Ge–F_i(-1)", "binding_eV": {"HSE06": 0.45}}], "between_neutral_defects_in_HSE06": {"binding_eV": {"HSE06": 1.18}, "with_their_carriers_in_the_crystal": ["S_Ge–F_i(+1)", "F_i(-1)"]}}, "stable_charges_in_HSE06": [1, -1], "charge_transition_levels": [{"transition": "(+1/-1)", "above_valence_band_eV": {"HSE06": 0.74, "r2SCAN": 0.54, "r2SCAN_in_the_large_cell": 0.56}, "below_conduction_band_in_HSE06_eV": 0.01}], "levels_of_metastable_charges_between": [{"transition": "(0/-1)", "above_valence_band_eV": {"HSE06": 0.44}, "below_conduction_band_in_HSE06_eV": 0.3}], "parts_alone": {"S_Ge": {"stable_charges_in_HSE06": [2, 1, 0], "charge_transition_levels": [{"transition": "(+2/+1)", "above_valence_band_eV": {"HSE06": 0.29, "r2SCAN": 0.04, "r2SCAN_in_the_large_cell": 0.1}, "below_conduction_band_in_HSE06_eV": 0.46}, {"transition": "(+1/0)", "above_valence_band_eV": {"HSE06": 0.45, "r2SCAN": 0.27, "r2SCAN_in_the_large_cell": 0.4}, "below_conduction_band_in_HSE06_eV": 0.3}]}, "F_i": {"stable_charges_in_HSE06": [1, -1], "charge_transition_levels": [{"transition": "(+1/-1)", "above_valence_band_eV": {"HSE06": 0.12, "r2SCAN": -0.09, "r2SCAN_in_the_large_cell": -0.08}, "below_conduction_band_in_HSE06_eV": 0.63}]}}, "states": [{"method": "HSE06, with r²SCAN's change to the finer mesh in its energy", "charge": 1, "stable_for_fermi_levels_eV": [0.0, 0.74], "net_spin_μB": 0, "structure": "One S lies on a 4-fold site of Ge, with 4 Ge at 2.44 to 3.05 Å. One F lies between the sites, with 1 Ge at 1.87 Å. Those two atoms are 4.92 Å apart.", "energy_eV": {"HSE06": 2586.467}, "of_which_Kumagai_Oba_correction_eV": 0.07, "nearest_atoms": ["S 1.42 1.42 -1.42", "F -1.42 -1.42 1.42", "Ge -0.34 -0.34 0.34", "Ge 2.80 2.80 0.04", "Ge 2.80 -0.04 -2.80", "Ge -0.04 2.80 -2.80", "Ge -0.06 -2.94 2.94", "Ge -2.94 -2.94 0.06", "Ge -2.94 -0.06 2.94", "Ge 1.44 -1.54 1.54", "Ge -1.54 -1.54 -1.44", "Ge -1.54 1.44 1.54", "Ge -4.35 -1.49 1.49", "Ge -1.49 -1.49 4.35", "Ge -1.49 -4.35 1.49"], "next_state_found": {"method": "HSE06, with r²SCAN's change to the finer mesh in its energy", "higher_by_eV": {"HSE06": 0.13}, "net_spin_μB": 0, "structure": "One S lies 0.58 Å from a 4-fold site of Ge, with 3 Ge at 2.35 to 2.45 Å and 1 F at 2.60 Å. One F lies between the sites, with 1 Ge at 1.84 Å. Those two atoms are 2.60 Å apart."}}, {"method": "HSE06", "charge": 0, "stable_for_fermi_levels_eV": null, "net_spin_μB": 1, "structure": "One Ge lies between the sites, with 1 S at 2.34 Å, 3 Ge at 2.54 to 2.56 Å and 1 F at 2.56 Å. One S lies between the sites, with 3 Ge at 2.34 to 2.38 Å and 1 F at 3.00 Å. One F lies between the sites, with 1 Ge at 1.80 Å. A 4-fold site of Ge is empty, 1.32 Å from the Ge, 2.38 Å from the S and 1.24 Å from the F. A 4-fold site of Ge is empty, 1.79 Å from the Ge, 1.13 Å from the S and 3.45 Å from the F. The two empty sites are 2.46 Å apart. Its largest moments, in μB, are 0.10 on Ge.", "energy_eV": {"HSE06": 2587.497}, "of_which_Kumagai_Oba_correction_eV": 0}, {"method": "HSE06, with r²SCAN's change to the finer mesh in its energy", "charge": -1, "stable_for_fermi_levels_eV": [0.74, 0.75], "net_spin_μB": 0, "structure": "One F lies between the sites, with 1 Ge at 1.82 Å. One S lies between the sites, with 2 Ge at 2.28 Å and 1 F at 2.78 Å. A 4-fold site of Ge is empty, 1.92 Å from the F and 1.22 Å from the S. Those two atoms are 2.78 Å apart.", "energy_eV": {"HSE06": 2587.941}, "of_which_Kumagai_Oba_correction_eV": 0.068, "nearest_atoms": ["F -1.54 0.01 -0.02", "S 1.21 -0.30 -0.28", "Ge -1.48 -1.30 -1.29", "Ge -0.74 1.61 1.60", "Ge 1.91 -1.14 1.72", "Ge 1.90 1.71 -1.12", "Ge -2.68 0.29 -2.69", "Ge -2.67 -2.69 0.31", "Ge -3.90 1.73 -1.10", "Ge -3.89 -1.10 1.74", "Ge 3.27 -2.61 0.32", "Ge 3.27 0.32 -2.60", "Ge -2.42 3.04 0.42", "Ge 0.35 -2.48 -2.48", "Ge -2.41 0.41 3.04"], "next_state_found": {"method": "HSE06, with r²SCAN's change to the finer mesh in its energy", "higher_by_eV": {"HSE06": 0.25}, "net_spin_μB": 0, "structure": "One Ge lies between the sites, with 1 S at 2.21 Å, 3 Ge at 2.45 to 2.64 Å and 1 F at 3.09 Å. One S lies between the sites, with 2 Ge at 2.21 to 2.24 Å and 1 F at 2.76 Å. One F lies between the sites, with 1 Ge at 1.80 Å. A 4-fold site of Ge is empty, 2.09 Å from the Ge, 2.00 Å from the S and 1.35 Å from the F. A 4-fold site of Ge is empty, 1.09 Å from the Ge, 1.58 Å from the S and 3.47 Å from the F. The two empty sites are 2.46 Å apart."}}], "search": {"charges_tried": [-3, -2, -1, 0, 1, 2, 3], "r2SCAN_relaxations_in_the_small_cell": 480, "r2SCAN_relaxations_in_the_main_cell": 49, "HSE06_relaxations": 12}, "host_crystal": {"lattice": "relaxed in r²SCAN", "primitive_cell_Å": ["0.0000 2.8377 -2.8377", "-2.8373 -2.8377 0.0000", "0.0000 2.8377 2.8377"], "atoms_Å": ["Ge -2.1280 0.7094 -2.1283", "Ge -0.7093 2.1283 2.1283"], "static_permittivity_in_r2SCAN_xx_yy_zz": [17.6, 17.6, 17.6], "supercells": {"small": {"atoms": 64, "nearest_image_Å": 11.3}, "main": {"atoms": 216, "nearest_image_Å": 17.0, "matrix": [[3, 6, 3], [3, 0, 3], [3, 0, -3]], "k_point": [0.23, -0.23, -0.25]}, "large": {"atoms": 440, "nearest_image_Å": 23.7}}}, "notes_on_the_results": {"notes_with_values_in_HSE06_unless_they_name_another_method": ["S_Ge–F_i(0) has a state whose carrier is too diffuse for this cell (32% of it is on the far half of the atoms), which isn't counted. As the cell gives it, it would be stable by up to 0.16 eV, so a level near that band may be missing."]}, "run_times": ["search of many r²SCAN relaxations, four at a time, in the small cell, 11 runs (64 to 65 atoms): 1,418 to 3,024 s each on 16 vCPUs (AMD EPYC).", "r²SCAN relaxation, in the main cell: 79 s on 32 vCPUs (AMD EPYC).", "r²SCAN relaxation, in the main cell, 49 runs: 6 to 24 s each on one H100.", "HSE06 band edges, in the primitive cell (2 atoms): 10 s on 32 vCPUs (AMD EPYC).", "r²SCAN band edges, in the primitive cell, 2 runs (2 atoms): 6 to 20 s each on 32 vCPUs (AMD EPYC).", "HSE06 relaxation, in the main cell, 13 runs: 16 to 77 s each on one H100.", "r²SCAN single point, in the main cell on 2×2×2 k-points: 239 s on 32 vCPUs (AMD EPYC).", "r²SCAN single point, in the main cell on 2×2×2 k-points, 17 runs: 10 to 20 s each on one H100.", "r²SCAN single point, in the main cell, 6 runs: 5 to 8 s each on one H100.", "r²SCAN relaxation, in the large cell, 4 runs: 14 to 41 s each on one H100."]}